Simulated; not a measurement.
{"formula": "NaGaCl3", "space_group": "P2_1/c", "property": "refractive index and optical absorption", "method": {"name": "r²SCAN+rVV10 by independent particles, moved to HSE06's gap, without excitons, local fields, phonons or spin–orbit coupling", "program": "dft", "known_error": "In our tests on 54 crystals with direct gaps over 1.2 eV, it missed the refractive index measured below the gap by 3% on average, while Abbe numbers were about a quarter too high, and absorption near the edge was often only half the measured."}, "notes": ["The onsets rest on HSE06's gap, which is too narrow in such halides, and leave out excitons, which lower a real edge and so take back part of that error. In our tests on five, that gap lay from 1.5 eV under the measured edge of absorption to 0.3 above it.", "Coordinates of k are in the reciprocal axes of the conventional cell.", "The remaining notes are on the crystal's structure and ground state.", "The gap of a halide in r²SCAN+rVV10 is typically 25 to 35% too narrow, by our tests."], "values": {"refractive_index_at_long_wavelengths": 1.71, "electronic_permittivity": 2.94, "refractive_index_at_589_nm": 1.75, "refractive_index_at_589_nm_by_polarisation": {"along b": 1.73, "nearly perpendicular to the ab plane": 1.74, "at 5° from a": 1.76}, "birefringence_at_long_wavelengths": 0.033, "birefringence_at_589_nm": 0.036, "abbe_number": 31, "onset_of_direct_absorption_at_1_per_μm_eV": 5.25, "onset_above_band_gap_eV": 0.0, "onset_of_direct_absorption_at_10_per_μm_eV": 5.31, "direct_absorption_at_589_nm_per_μm": 0, "efficiency_of_an_ideal_solar_cell_0.5_μm_thick_by_direct_absorption_percent": 0.0}, "structure": {"cell": {"a": 7.15, "b": 5.932, "c": 13.219, "beta": 111.38}, "sites": [["Na", "4e", 0.1889, 0.061, 0.1613], ["Ga", "4e", 0.3596, 0.5837, 0.4305], ["Cl", "4e", 0.1401, 0.1541, 0.8151], ["Cl", "4e", 0.1522, 0.7673, 0.4945], ["Cl", "4e", 0.4652, 0.6855, 0.8277]], "relaxed_in": "r²SCAN+rVV10", "starting_structure": "a calculated one from the Open Quantum Materials Database"}, "ground_state": {"method": "r²SCAN+rVV10", "program": "dft", "energy_above_hull_meV_per_atom": 17, "magnetic_order": "none"}, "notes_on_the_results": {"notes": ["Every transition is moved up by 0.71 eV, which makes the least direct gap 5.25 eV, as in HSE06. That is also its band gap, to within 0.02 eV.", "The transition across r²SCAN+rVV10's least direct gap, at the zone-boundary point k = (0.5, 0, 0), is allowed: its Kane energy 2|p|²/m is 2.22 eV, as a mean over polarisations. That is summed over the 2 transitions within about 0.03 eV of the lowest.", "Some polarisation reaches 1 per μm at 5.25 eV, and at 5.39 eV all of them do, a spread of 0.14 eV. The first polarisation lies at 39° from a and the last at 27° from c, 81° apart.", "Up to 12 eV, the mean ε₂, smoothed by 0.1 eV, has 5 peaks, of which the lowest in energy and the most prominent are 2.9 at 5.5 eV, 2.2 at 6.5 eV, 3.7 at 8.7 eV and 3.7 at 10.7 eV.", "The remaining notes are on the crystal's structure and ground state.", "The crystal lies 17 meV per atom above another structure of this formula, one built by analogy with a form of LiGaBr₃, in space group P2_1/m."]}, "run_times": {"this_property": ["HSE06 single point with band energies (20 atoms, 12 k-points, bands at 7 k-points): 43 s on 16 vCPUs (Intel Xeon).", "r²SCAN+rVV10 single point with independent-particle optics (20 atoms, 36 k-points, 18-point k-mesh for the optics, 180 bands, k·p interpolation between the k-points): 35 s on 16 vCPUs (Intel Xeon).", "r²SCAN+rVV10 single point with independent-particle optics (20 atoms, 36 k-points, 1 k-point for the optics, 53 empty bands): 15 s on 16 vCPUs (Intel Xeon).", "Together these used 25 vCPU-minutes."]}}